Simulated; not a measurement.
{"material": "amorphous SiO₂/largely crystalline HfO₂ with an oxide layer of 75% Gd and 25% Lu", "family": "dipole layers between amorphous silica and largely crystalline hafnia", "design": {"dopant": "Gd", "codopant": "Lu", "share": 25}, "added_cations_1e14_per_cm2": {"Gd": 5.44, "Lu": 1.81}, "method": "Learned potentials made this structure. NEP89 quenched the two films, and PET-MAD relaxed them, and then, with every mass set to 25 u, melted the middle of the stack at 5000 K, held it at 3200 K for 4.5 ps, cooled it to 1400 K in 9 ps and then to 100 K, and relaxed it. r²SCAN in VASP at 420 eV (PAW, Γ point, dipole correction) then relaxed it for up to 12 steps, towards 0.12 eV/Å. Atoms tagged 0 stayed where the potentials put them, and those tagged 2 moved as one body. A threshold shift is the vacuum step of a blank, which is the same stack with a layer of HfO₂, less this stack's. The learned potential is poor for open 4f shells, so it melted Y in place of Gd, and only the DFT relaxation tells the two apart. There Gd is trivalent, with its 4f electrons held in the core, so their levels are left out of the gap. Our DFT code has no PAW file of Eu, Gd or Yb with 4f in the core, so VASP calculated these cells. The undoped ones are our DFT code's.", "check_against_measurements": "This method missed its check: for six elements, differences between mean shifts were 0.32 V off, where 0.25 was allowed and predicting no change gives 0.44. That supports a large change's direction, and not its size. The other quantities are unchecked. Measured with Gd alone, in other stacks: about −0.35 V from a cap of unknown dose, though +0.11 V without the gate's silicon overlayer (Caraveo-Frescas et al., Applied Physics Letters, 2012). No measured shift was compared for Lu.", "limits": "There is no silicon channel, gate metal or fixed charge, and the layer was put at the interface by hand. The potentials have no explicit long-range electrostatics. PET-MAD's energies favour large dipoles more than r²SCAN's do, so it probably exaggerates differences between layers. The slab's free faces can set its gap. The melt's height is fixed by an assumed volume for each oxide, which the added thickness mostly repeats.", "note": "This is one small glass. Its step scatters from glass to glass by 0.6 to 1.2 V, depending on the layer, so only the mean of many is a prediction. A state's shares are of its weight inside VASP's PAW spheres, and another division would give other shares.", "zero_of_the_shifts": "The blank only adds HfO₂ to HfO₂, which should shift nothing, yet its vacuum step lies 0.26 ± 0.05 V from that of the stack with no layer, for an unknown cause. So the zero of these shifts is unsure by about that much, and those from the blank were mostly more negative than the measured ones.", "threshold_shift_of_all_cells_V": {"mean": -0.464, "standard_error": 0.085, "cells": 128, "mean_from_the_stack_with_no_layer": -0.2}, "r2SCAN": {"vacuum_step_hafnia_less_silica_eV": -0.428, "slab_gap_eV": 4.099, "highest_filled_state_shares": {"O": 0.94, "Si": 0.0, "Hf": 0.06, "Gd": 0.0, "Lu": 0.0}, "lowest_empty_state_shares": {"O": 0.19, "Si": 0.03, "Hf": 0.36, "Gd": 0.4, "Lu": 0.02}, "threshold_shift_V": -1.092, "largest_force_left_eV_per_angstrom": 0.498, "dopants": {"Gd": {"effective_coordination_number": 4.82, "oxygen_bond_angstrom": 2.26, "share_of_its_oxygens_on_Si": 0.3, "share_of_its_oxygens_on_Hf": 0.65}, "Lu": {"effective_coordination_number": 5.61, "oxygen_bond_angstrom": 2.242, "share_of_its_oxygens_on_Si": 0.27, "share_of_its_oxygens_on_Hf": 0.73}}, "Si_O_Si_bridges": 44, "oxygens_on_one_Si": 8, "O_O_bonds": 0}, "structure_from_the_learned_potentials": {"cell_angstrom": [10.5, 10.5, 29.0], "elements": "O Si O Si O O O Si O O Si Si O O Si Si O Si O Si O O O O O O Si O O Si Si O Si O O O O O O O O O Si O Si Si Si Si O O O O O O O O Si Si O O O O Si Si O O Si O O O O Si O O Hf O Hf O O O O O O O Hf Hf O Hf O O O O O O O O O O O Hf O Hf O O O Hf Hf O Hf O Hf O O O O Hf O O O O O Hf Hf Hf O Hf O Hf O O O O O Hf Hf O Hf Hf Hf O Hf O Hf O Gd O Gd O O O Gd Gd Gd Gd O O Lu O O O O O O Lu", "tags": "10011010111001110001011000111001110010000001100101111000100010110011111012112111111111122212211122222221211122212221212122211111222121122221112211111111111111111111", "positions_angstrom": [[4.609, 3.826, 11.065], [8.084, 5.656, 6.535], [2.458, 1.23, 7.731], [2.37, 0.641, 11.619], [4.103, 6.266, 9.899], [4.621, 7.228, 5.44], [2.338, 3.283, 9.774], [8.967, 0.831, 7.119], [3.857, 7.644, 12.106], [5.898, 8.565, 10.697], [3.047, 3.593, 11.191], [7.81, 8.662, 6.737], [7.625, 8.585, 8.37], [8.388, 6.416, 10.781], [3.132, 6.522, 11.175], [6.724, 9.374, 9.52], [8.011, 5.58, 8.164], [2.859, 3.557, 5.702], [8.404, 7.239, 6.208], [7.71, 5.314, 11.814], [5.014, 1.647, 7.178], [7.087, 8.285, 15.172], [0.545, 3.424, 12.613], [6.356, 9.006, 6.105], [0.539, 3.223, 7.9], [4.599, 8.04, 7.903], [6.0, 3.061, 10.882], [9.727, 4.314, 10.195], [6.823, 5.991, 12.995], [5.016, 5.669, 5.854], [3.93, 6.607, 8.33], [7.557, 0.016, 10.314], [1.226, 7.397, 9.139], [2.652, 5.083, 11.838], [9.648, 1.973, 6.171], [4.716, 5.544, 7.432], [1.492, 0.741, 10.229], [10.43, 6.488, 8.887], [6.643, 5.344, 5.77], [5.637, 10.237, 8.693], [2.336, 6.854, 8.087], [2.965, 3.714, 7.314], [6.07, 1.26, 8.325], [9.162, 1.982, 11.345], [6.064, 5.378, 14.449], [10.417, 3.417, 6.381], [4.815, 8.59, 6.374], [8.692, 0.412, 11.436], [9.85, 0.458, 8.414], [9.906, 9.962, 10.869], [8.261, 10.404, 12.881], [2.911, 2.197, 12.049], [1.736, 7.17, 10.666], [3.967, 4.629, 5.107], [7.546, 1.38, 7.678], [0.984, 8.976, 8.979], [4.709, 9.034, 11.8], [3.644, 0.997, 6.589], [3.87, 9.921, 6.159], [9.304, 4.615, 6.15], [7.009, 4.322, 10.785], [1.226, 3.705, 5.398], [9.119, 5.671, 9.435], [9.762, 3.462, 11.627], [8.76, 9.914, 6.332], [3.258, 1.998, 5.342], [0.306, 10.313, 9.57], [5.517, 9.563, 13.082], [5.951, 2.34, 9.468], [8.838, 4.451, 12.621], [3.679, 10.194, 11.288], [2.073, 2.758, 8.266], [4.541, 10.49, 20.137], [3.22, 9.014, 22.071], [6.194, 0.907, 19.821], [1.431, 2.38, 20.162], [1.468, 7.9, 22.357], [4.142, 5.551, 17.104], [1.142, 5.292, 18.632], [6.936, 7.827, 17.834], [6.974, 3.45, 17.855], [6.844, 1.457, 15.691], [5.146, 2.642, 20.198], [3.132, 3.017, 17.856], [3.133, 8.926, 19.656], [3.303, 1.829, 19.526], [3.627, 8.059, 17.925], [10.219, 10.487, 23.459], [8.467, 4.084, 23.885], [4.966, 4.084, 23.893], [5.003, 1.23, 17.907], [8.47, 1.278, 23.834], [1.47, 9.338, 23.883], [4.813, 7.885, 20.181], [1.53, 3.781, 15.428], [8.242, 2.326, 20.228], [10.218, 9.014, 22.07], [8.467, 9.336, 23.885], [4.968, 6.527, 23.836], [3.22, 5.234, 23.461], [10.215, 1.237, 21.875], [3.22, 10.483, 23.462], [1.465, 6.528, 23.828], [7.355, 10.386, 18.643], [1.464, 1.28, 23.832], [8.535, 6.996, 16.034], [8.706, 8.87, 18.654], [9.534, 5.111, 15.903], [6.718, 10.485, 23.462], [3.221, 3.764, 22.07], [8.467, 2.649, 22.359], [4.457, 9.625, 15.864], [6.714, 3.765, 22.072], [3.22, 1.237, 21.879], [4.969, 9.335, 23.889], [3.412, 0.548, 16.661], [6.713, 6.488, 21.88], [5.642, 5.304, 19.51], [6.716, 9.016, 22.069], [10.147, 10.374, 18.871], [10.218, 6.486, 21.875], [8.467, 7.9, 22.359], [6.717, 5.233, 23.463], [10.202, 0.546, 16.661], [2.541, 0.18, 18.608], [10.105, 1.674, 19.668], [9.366, 7.203, 14.24], [2.177, 4.816, 17.045], [1.471, 4.086, 23.885], [3.22, 6.488, 21.878], [4.972, 1.278, 23.838], [8.847, 5.063, 19.675], [8.47, 6.525, 23.829], [5.272, 6.886, 18.516], [7.158, 4.149, 19.71], [10.219, 3.762, 22.07], [4.968, 7.897, 22.36], [1.47, 2.648, 22.358], [10.219, 5.234, 23.458], [1.529, 0.396, 15.947], [10.335, 6.392, 19.635], [1.45, 7.927, 20.178], [4.967, 2.647, 22.362], [6.717, 1.239, 21.878], [5.654, 1.362, 13.881], [4.731, 6.227, 14.425], [8.412, 3.262, 16.153], [8.775, 7.846, 20.278], [9.679, 7.26, 17.857], [8.946, 9.502, 16.577], [3.644, 7.46, 15.681], [6.622, 9.938, 16.525], [7.632, 8.384, 13.196], [0.375, 5.39, 14.292], [1.798, 6.396, 15.704], [1.596, 0.271, 12.945], [1.286, 1.986, 14.201], [3.917, 1.892, 15.296], [7.027, 5.649, 15.745], [9.779, 2.226, 17.768], [6.344, 2.086, 12.07], [5.9, 3.761, 14.58], [9.819, 1.763, 15.151], [5.125, 3.21, 16.735]]}, "structure_after_r2SCAN": {"cell_angstrom": [10.5, 10.5, 29.0], "elements": "O Si O Si O O O Si O O Si Si O O Si Si O Si O Si O O O O O O Si O O Si Si O Si O O O O O O O O O Si O Si Si Si Si O O O O O O O O Si Si O O O O Si Si O O Si O O O O Si O O Hf O Hf O O O O O O O Hf Hf O Hf O O O O O O O O O O O Hf O Hf O O O Hf Hf O Hf O Hf O O O O Hf O O O O O Hf Hf Hf O Hf O Hf O O O O O Hf Hf O Hf Hf Hf O Hf O Hf O Gd O Gd O O O Gd Gd Gd Gd O O Lu O O O O O O Lu", "tags": "10011010111001110001011000111001110010000001100101111000100010110011111012112111111111122212211122222221211122212221212122211111222121122221112211111111111111111111", "positions_angstrom": [[4.623, 3.812, 11.231], [8.084, 5.656, 6.535], [2.458, 1.23, 7.731], [2.397, 0.548, 11.508], [4.078, 6.225, 9.893], [4.621, 7.228, 5.44], [2.406, 3.259, 9.761], [8.967, 0.831, 7.119], [3.816, 7.61, 12.094], [5.854, 8.423, 10.589], [3.042, 3.54, 11.217], [7.81, 8.662, 6.737], [7.625, 8.585, 8.37], [8.399, 6.34, 10.787], [3.101, 6.465, 11.17], [6.688, 9.324, 9.494], [8.011, 5.58, 8.164], [2.859, 3.557, 5.702], [8.404, 7.239, 6.208], [7.703, 5.154, 11.728], [5.014, 1.647, 7.178], [6.848, 7.898, 14.754], [0.609, 3.249, 12.347], [6.356, 9.006, 6.105], [0.539, 3.223, 7.9], [4.599, 8.04, 7.903], [5.986, 3.034, 10.857], [9.724, 4.253, 10.062], [6.756, 5.708, 12.897], [5.016, 5.669, 5.854], [3.93, 6.607, 8.33], [7.514, -0.095, 10.352], [1.224, 7.398, 9.135], [2.588, 5.036, 11.81], [9.648, 1.973, 6.171], [4.716, 5.544, 7.432], [1.467, 0.748, 10.174], [10.43, 6.488, 8.887], [6.643, 5.344, 5.77], [5.637, 10.237, 8.693], [2.336, 6.854, 8.087], [2.965, 3.714, 7.314], [6.07, 1.26, 8.325], [9.153, 1.874, 11.145], [5.891, 5.115, 14.261], [10.417, 3.417, 6.381], [4.815, 8.59, 6.374], [8.691, 0.329, 11.413], [9.85, 0.458, 8.414], [9.894, 9.872, 10.822], [8.338, 10.292, 12.856], [2.977, 2.072, 11.982], [1.721, 7.149, 10.66], [3.967, 4.629, 5.107], [7.546, 1.38, 7.678], [0.984, 8.976, 8.979], [4.688, 8.958, 11.683], [3.644, 0.997, 6.589], [3.87, 9.921, 6.159], [9.304, 4.615, 6.15], [7.013, 4.259, 10.606], [1.226, 3.705, 5.398], [9.126, 5.651, 9.407], [9.786, 3.325, 11.436], [8.76, 9.914, 6.332], [3.258, 1.998, 5.342], [0.289, 10.3, 9.554], [5.533, 9.536, 12.897], [5.79, 2.321, 9.452], [8.852, 4.261, 12.468], [3.687, 10.109, 11.094], [2.073, 2.758, 8.266], [4.415, 10.14, 19.702], [3.019, 8.636, 21.6], [6.01, 0.63, 19.331], [1.213, 2.021, 19.733], [1.267, 7.522, 21.885], [3.95, 5.264, 16.74], [0.915, 4.968, 18.309], [6.8, 7.545, 17.435], [6.749, 3.035, 17.535], [6.73, 1.099, 15.314], [4.933, 2.324, 19.781], [2.904, 2.792, 17.586], [2.986, 8.593, 19.24], [3.1, 1.496, 19.171], [3.552, 7.808, 17.482], [10.018, 10.109, 22.988], [8.266, 3.707, 23.414], [4.765, 3.706, 23.422], [4.76, 0.968, 17.521], [8.269, 0.901, 23.363], [1.27, 8.961, 23.412], [4.633, 7.509, 19.744], [1.33, 3.602, 15.177], [8.038, 1.993, 19.784], [10.017, 8.637, 21.599], [8.266, 8.959, 23.414], [4.767, 6.15, 23.365], [3.019, 4.856, 22.99], [10.014, 0.86, 21.404], [3.019, 10.106, 22.991], [1.264, 6.151, 23.357], [7.168, 10.084, 18.192], [1.263, 0.902, 23.361], [8.342, 6.741, 15.701], [8.533, 8.592, 18.218], [9.261, 4.891, 15.494], [6.518, 10.107, 22.99], [3.02, 3.387, 21.599], [8.266, 2.271, 21.888], [4.182, 9.434, 15.387], [6.513, 3.388, 21.601], [3.019, 0.86, 21.408], [4.768, 8.958, 23.418], [3.187, 0.29, 16.324], [6.512, 6.11, 21.408], [5.434, 4.933, 18.975], [6.515, 8.638, 21.598], [9.952, 10.095, 18.385], [10.017, 6.109, 21.404], [8.266, 7.522, 21.888], [6.516, 4.856, 22.992], [9.889, 0.292, 16.193], [2.382, -0.148, 18.244], [9.893, 1.367, 19.208], [9.264, 7.027, 13.932], [1.998, 4.582, 16.763], [1.27, 3.709, 23.414], [3.019, 6.11, 21.407], [4.771, 0.901, 23.367], [8.614, 4.768, 19.228], [8.269, 6.148, 23.358], [5.138, 6.581, 18.073], [6.951, 3.836, 19.345], [10.018, 3.385, 21.599], [4.767, 7.52, 21.889], [1.269, 2.271, 21.887], [10.018, 4.857, 22.987], [1.28, 0.232, 15.696], [10.1, 6.095, 19.223], [1.285, 7.598, 19.727], [4.766, 2.27, 21.891], [6.516, 0.862, 21.407], [5.418, 1.252, 13.645], [4.484, 5.8, 14.062], [8.118, 2.991, 15.714], [8.572, 7.551, 19.829], [9.509, 6.976, 17.454], [8.743, 9.144, 16.128], [3.458, 7.227, 15.241], [6.373, 9.596, 16.083], [7.686, 8.237, 12.863], [0.237, 5.222, 13.988], [1.603, 6.198, 15.462], [1.663, 0.093, 12.826], [1.234, 1.815, 14.054], [3.61, 1.753, 15.049], [6.744, 5.443, 15.609], [9.513, 1.934, 17.337], [6.438, 2.047, 11.986], [5.815, 3.49, 14.465], [9.698, 1.598, 14.732], [4.847, 3.044, 16.553]]}, "run_times": ["melt and quench of 2 cells with the learned potential PET-MAD, 64 runs (164 atoms): 1,991 to 5,593 s each on 4 vCPUs (AMD EPYC, Intel Xeon).", "r²SCAN relaxation in VASP, 128 runs (164 atoms): 2,190 to 6,919 s each on 16 vCPUs (AMD EPYC, Intel Xeon).", "a step, with no result as it stopped with an error, 8 runs: 3,705 to 4,633 s each on 16 vCPUs (AMD EPYC, Intel Xeon)."]}